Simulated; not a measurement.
{"formula": "CaGa2Se4", "space_group": "Fddd", "property": "point defect", "of": {"defect": "Ca on Ga's site", "site": ["Ga", "32h", 0.0848, 0.3044, 0.2497]}, "method": {"name": "r²SCAN supercell at one k-point, searched from several starting structures in PBEsol, corrected for its size, and set against HSE06's band edges", "program": "VASP 6.6.1, with our DFT code for the band edges and the permittivity, and pydefect 0.10.1 for the correction", "known_error": "This sort of defect wasn't checked systematically, but donors' levels deeper than 0.1 eV were 0.4 eV from measured ones on average, and anion vacancies' 0.6 eV, and localised holes were up to 0.8 eV too deep; formation energies were 0.5 eV off for Schottky and Frenkel pairs, nearly all in halides, and a like calculation of neutral oxygen vacancies was 0.8 eV off."}, "notes": ["The remaining notes are on the crystal's structure and ground state.", "The gap in r²SCAN is typically 20 to 30% too narrow, by our tests."], "caution": "Some of these results are doubtful; see the notes after them.", "structure": {"origin_choice": 2, "cell": {"a": 12.737, "b": 21.107, "c": 21.213}, "sites": [["Ca", "8a", 0.125, 0.125, 0.125], ["Ca", "8b", 0.125, 0.125, 0.625], ["Ca", "16g", 0.125, 0.125, 0.3729], ["Ga", "32h", 0.0848, 0.3044, 0.2497], ["Ga", "32h", 0.1237, 0.2612, 0.7506], ["Se", "32h", 0.0021, 0.0932, 0.2486], ["Se", "32h", 0.016, 0.083, 0.7514], ["Se", "32h", -0.0016, 0.2502, 0.1631], ["Se", "32h", 0.0016, 0.2501, 0.6636]], "relaxed_in": "r²SCAN", "starting_structure": "a measured one from the Crystallography Open Database"}, "values": {"host_band_gap_eV": 3.03, "stable_charges": [0, -1], "further_charges_may_be_stable": true, "transition_levels": [{"charges": "0/-1", "above_valence_band_eV": 0.72, "below_conduction_band_eV": 2.31, "kind": "hole localised at the defect"}], "formation_energy_with_fermi_level_at_valence_band_top_eV": {"0": 2.04, "-1": 2.76}, "formation_energy_with_fermi_level_in_mid_gap_eV": 1.24, "growth_for_these_energies": {"favours_the_defect": "most", "chemical_potentials_from_elements_at_0_K_eV": {"Ca": -4.65, "Ga": -1.79}, "in_equilibrium_with": ["elemental Se", "solid CaSe from the Materials Project"]}, "opposite_growth": {"chemical_potentials_from_elements_at_0_K_eV": {"Ca": -3.96, "Ga": -0.64}, "in_equilibrium_with": ["solid Ga₇Se₁₀ (structure by analogy)", "solid GaSe from the Materials Project"], "adds_to_formation_energy_eV": 0.46}, "unpaired_electrons": {"0": 1, "-1": 0}, "capture_of_a_carrier": {"charge_before": 0, "captures": "electron", "zero_phonon_line_eV": 2.31, "relaxation_energy_eV": 0.54, "mean_phonon_energy_meV": 25, "huang_rhys_factor": 21.8, "classical_barrier_to_nonradiative_capture_eV": 1.44, "emission_peak_if_radiative_eV": 1.77, "emission_width_at_300_K_eV": 0.41}}, "ground_state": {"method": "r²SCAN", "program": "our DFT code", "energy_above_hull_meV_per_atom": 0, "magnetic_order": "none"}, "notes_on_the_results": {"notes": ["Charges from +3 to −1 were calculated, in a supercell of 56 atoms whose images lie 12.3 Å apart. There, at one mean-value k-point, away from Γ, VASP relaxed 17 defect structures with PBEsol, and then, with r²SCAN, the best at each charge that the defect held. A relaxation stops, often at its first step in the second functional, once it is predicted to gain under 4 meV more in the first or 8 meV in the second, and that gain is counted. One that runs out of steps may have up to 50 meV left. The size correction (after Kumagai and Oba) uses a static permittivity of 9.8 to 12.6 by axis. Of two sites it is on the one that is lowest at a charge of −1, by 0.16 eV in PBEsol. Its other charges were started only there, and on another site its levels may differ.", "Aligned by the mean electrostatic potential, HSE06's valence-band top lies 0.28 eV below r²SCAN's, and its conduction-band bottom 0.31 eV above r²SCAN's, whose gap is 2.44 eV with the supercell's settings. Unless it is said below, a deep level stays put while those edges move, so its depth changes by that edge's shift.", "At the level (0/−1) the hole is localised on a pair of Se that were 3.05 Å apart. Its energy is taken from the orbital that it empties, in the distorted cell with that orbital filled, since r²SCAN would spread it out, and moves with the valence-band top from r²SCAN to HSE06. It isn't known whether the defect can turn positive, since no starting structure put a second hole into the first one's distortion.", "At a charge of −1, it has 5 Se at 2.69 to 3.18 Å and 1 Ga at 3.15 Å, where Ga had 4 Se at 2.39 to 2.43 Å and 1 Ga at 3.15 Å, and lies 0.5 Å off the site. At a charge of 0 the defect has the localised hole. It is shared by two Se, which close from 3.05 to 2.81 Å and hold 36% and 26% of its orbital.", "At a charge of 0 the defect can capture an electron from the conduction-band bottom, which frees 2.31 eV. The atoms then move, by 3.9 amu^½ Å in mass-weighted distance, and give 0.54 eV to phonons, so the emission peaks at 1.77 eV. Of that relaxation, 0.11 eV is the correction for the cell's size, mostly for the ions' polarisation beyond it. The motion and its forces are only those within the cell. By the forces that set off that motion, the phonons' mean energy is 25 meV, and so the Huang–Rhys factor is 22. That makes the band 0.27 eV wide at half its height in the cold, and 0.41 eV at 300 K. The two states' parabolas cross 1.4 eV up, which is the classical barrier to capture without light. Any error in HSE06's gap passes into these energies. Stiff modes rule the phonons' mean energy, so the Huang–Rhys factor is a lower bound. In our tests in GaN, this method's emission peaks were 0.15 to 0.9 eV too low.", "These further numbers aren't settled. A state at a charge of +1 isn't counted, since this method can't put a further, loosely held hole on the same footing as the trapped first one. If it is counted, then by r²SCAN's own states, at +3, +2, +1, 0 and −1, without the trapped one, (+1/−1) lies 0.45 eV above the valence-band top.", "With the Fermi level less than 0.27 eV below the conduction-band bottom its energy is below zero, so it would form until it had pushed the Fermi level back. The supercell's shape and volume were held, and the strain around this Ca reaches its images, so the formation energies may be too high or too low.", "Only the nearest neighbours are listed, so longer bonds may be left out. HSE06 often makes so wide a gap too narrow, by a few tenths of an eV or, in the widest, by over 2 eV, so levels may lie further from one edge or both than is given, and one just inside the true gap may be missed. The edges' error also passes into the formation energies of charged states, and of those with a shallow or localised carrier.", "The remaining notes are on the crystal's structure and ground state.", "An estimate puts this formula's other structure higher. It rests on a stored DFT result in our DFT code's r²SCAN+rVV10, shifted by a fit to the scale of our DFT code's r²SCAN. Only the shift depends on a structure that a learned potential relaxed."]}, "run_times": {"this_property": ["Our DFT code, r²SCAN single point (56 atoms, 2×2×2 k-mesh): 39 s on 4 vCPUs (AMD EPYC).", "Our DFT code, HSE06 single point with band energies (56 atoms, 4 k-points, bands at 3 k-points): 15 min on 32 vCPUs (AMD EPYC).", "Our DFT code, r²SCAN single point with band energies (56 atoms, 3×3×3 k-mesh, bands at 4 k-points): 35 s on 16 vCPUs (AMD EPYC).", "Our DFT code, r²SCAN DFPT Γ-point phonons, permittivity and Born charges with their ground state (56 atoms, 16 k-points, further k-points of its own for the field's response): 9.6 min on 16 vCPUs (AMD EPYC).", "pydefect, finite-size charge corrections, 27 runs: 2 to 4 s each on 4 vCPUs (AMD EPYC), summing to 65 s.", "Its runs, timed or not, include those on the perfect crystal, and any on an element, but not those behind its hull of competing phases."]}}